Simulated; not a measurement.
{"formula": "Be2PN3", "space_group": "Cmc2_1", "property": "point defect", "of": {"defect": "Be vacancy"}, "method": {"name": "HSE06 supercell at one k-point, with the atoms held where r²SCAN left them after a search in PBEsol, and corrected for its size", "program": "VASP 6.6.1, with our DFT code for the band gap and the permittivities, and pydefect 0.10.1 for the correction", "known_error": "This sort of defect wasn't checked systematically, but donors' levels deeper than 0.1 eV were 0.3 eV from measured ones on average, and anion vacancies' 0.5 eV; it binds localised holes less deeply than our study in r²SCAN, by up to 2 eV in the widest gaps."}, "notes": ["Charges from +4 to −2 were calculated, in a supercell of 96 atoms whose images lie 9.7 Å apart. There, at one mean-value k-point, away from Γ, VASP relaxed 56 defect structures with PBEsol, and then, with r²SCAN, the best at each charge that the defect held. A relaxation stops, often at its first step in the second functional, once it is predicted to gain under 4 meV more in the first or 8 meV in the second, and that gain is counted. One that runs out of steps may have up to 50 meV left. The size correction (after Kumagai and Oba) uses a static permittivity of 8.3 to 9.4 by axis.", "At a charge of 0 or above, the vacancy's holes can bond the anions around it in many ways. So further starting structures brought those anions together, or moved one towards the empty site. The most promising new structures, if any, were also relaxed in r²SCAN, and count where it finds them clearly lower. A still lower one isn't ruled out.", "Only the nearest neighbours are listed, so longer bonds may be left out.", "The remaining notes are on the crystal's structure and ground state.", "The gap in r²SCAN is typically 20 to 30% too narrow, by our tests."], "caution": "Some of these results are doubtful; see the notes after them.", "structure": {"cell": {"a": 8.428, "b": 4.873, "c": 4.564}, "sites": [["Be", "8b", 0.1714, 0.1613, 0], ["P", "4a", 0, 0.3236, 0.484], ["N", "4a", 0, 0.3509, 0.8554], ["N", "8b", 0.16, 0.1733, 0.3794]], "relaxed_in": "r²SCAN", "starting_structure": "a calculated one, made by putting other elements into a structure from the Materials Project or the Crystallography Open Database and relaxing it with the learned potential PET-OMat"}, "values": {"host_band_gap_eV": 6.33, "stable_charges": null, "transition_levels": [{"charges": "+2/-1", "above_valence_band_eV": null, "below_conduction_band_eV": null}, {"charges": "-1/-2", "above_valence_band_eV": 2.19, "below_conduction_band_eV": 4.14}]}, "ground_state": {"method": "r²SCAN", "program": "our DFT code", "energy_above_hull_meV_per_atom": 0, "magnetic_order": "none"}, "notes_on_the_results": {"notes": ["VASP then ran HSE06 on four of the defect's structures and on the perfect cell, with the atoms held. Those are the states that were stable in r²SCAN or might become so, and the hybrid hasn't tested any other charge. The valence-band top is the perfect cell's highest level, moved by r²SCAN's step from its k-point to the true top, and the gap of 6.3 eV is HSE06's by our DFT code.", "As the Fermi level rises through the gap, the defect's charge seems to go from +2 to −1, then −2. (+2/−1) isn't settled: at a charge of +1, its electron might trap itself in so polar a crystal, and no distortion that would trap it was calculated. The charge of +2 may not be stable at all, since the state at a charge of 0 may lie lower. The charge of −1 may not be stable at all, since the state at a charge of +1 may lie lower. (−1/−2) lies 2.19 eV above the valence-band top and 4.14 eV below the conduction-band bottom.", "Counting from the valence-band top, the study from r²SCAN's energies, in the same gap, has (+2/−1) unsettled at 0.79 eV; (−1/−2) at 2.56 eV. That study's energy at a charge of −1 isn't plain r²SCAN's, whose self-interaction tends to spread a carrier. The trapped hole's energy is taken from its orbital, as calculated in the same structure without that carrier. Not all of that study's levels are settled.", "At a charge of −2, its 4 nearest N (at first 1.72 to 1.84 Å away) move about 0.15 Å outwards. At a charge of −1, with one unpaired electron and 69% of the atoms' spin on one N, its 4 nearest N (at first 1.72 to 1.84 Å away) move about 0.15 Å outwards. At a charge of +2, one N atom nearby moves 1.9 Å, into the empty site, and then has 2 N at 1.40 to 1.50 Å.", "At a charge of +2, HSE06 leaves a force of 0.8 eV/Å, net of any in the perfect cell, on an atom, so that state might gain up to some tenths of an eV by relaxing. With self-interaction taken out, the study in r²SCAN traps a hole 2.56 eV from the valence-band top, at a charge of −1. Methods can differ by half an eV or more on such a carrier, even on one structure.", "These further numbers aren't settled. By HSE06's own states, at +2, −1 and −2, (+2/−1) lies 0.81 eV above the valence-band top.", "HSE06 often makes so wide a gap too narrow, by a few tenths of an eV or, in the widest, by over 2 eV, so levels may lie further from one edge or both than is given, and one just inside the true gap may be missed."]}, "run_times": {"this_property": ["Our DFT code, r²SCAN single point (12 atoms, 90 k-points): 3 s on 4 vCPUs (AMD EPYC 9R45).", "Our DFT code, HSE06 single point with band energies (12 atoms, 64 k-points, bands at 4 k-points): 15 s on 16 vCPUs (AMD EPYC).", "Our DFT code, r²SCAN single point with band energies (12 atoms, 216 k-points, bands at 4 k-points): 4 s on 4 vCPUs (AMD EPYC 9R45).", "Our DFT code, r²SCAN DFPT Γ-point phonons, permittivity and Born charges with their ground state (12 atoms, 90 k-points, further k-points of its own for the field's response): 14 s on 16 vCPUs (AMD EPYC).", "pydefect, finite-size charge corrections, 60 runs: 2 to 3 s each on 4 vCPUs, summing to 2.1 min.", "Its runs, timed or not, include those on the perfect crystal, and the semilocal search for the defect's structures."]}}